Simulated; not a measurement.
{"formula": "Ni12IrCu3", "space_group": "P4/mmm", "property": "orbital make-up of the electronic states", "method": {"name": "r²SCAN, with Löwdin's projections of the states", "program": "our DFT code", "known_error": "In our tests on 61 crystals, our DFT code and VASP agreed within 0.05 eV on a centre and 1 point on a share nine times in ten, but another choice of orbitals often changes a share by 10 to 60% of itself, and typically moves a centre by 0.1 eV, or by 0.3 for an early metal's d and 0.7 for a metal's p."}, "notes": ["Our DFT code projects the states on free atoms' orbitals, made orthogonal by Löwdin's method, and our own script averages over energy, so counts and shares are approximate.", "A shell's centre is the mean energy of the middle 80% of its filled states, over all its element's atoms, and its marks are the means around their 10% and 90% points. Its count includes its share of the bonds, so a formally empty shell has one too.", "Energies are from the Fermi level, and states are counted down to −12 eV. A shell may have gaps between its marks, so its centre is a mean and needn't be a level. Weight in a distant band can pull a mark far out, and the centre too.", "Densities of states are of both spins, and are converged to about 5%, except beside narrow peaks and in dips. Those at the Fermi level are averaged over about 0.1 eV, so beside a steep edge they take in its tail.", "The rest of the states lies in shells that aren't named, such as most elements' outer s, or in no orbital, as between the atoms. Most metals' empty p shells aren't projected on, so their neighbours' counts and shares take in part of that weight.", "These states are calculated without spin–orbit coupling, which would split Ir 5d.", "The remaining notes are on the crystal's structure and ground state.", "The magnetic orders were compared without spin–orbit coupling, which is strong on Ir, and can change which is lowest.", "r²SCAN can give a metal moments that are too large, or that the real one lacks, and can choose the wrong order."], "structure": {"cell": {"a": 3.533, "c": 14.015}, "sites": [["Ni", "1a", 0, 0, 0], ["Ni", "1b", 0, 0, 0.5], ["Ni", "2g", 0, 0, 0.2532], ["Ni", "4i", 0, 0.5, 0.1293], ["Ni", "4i", 0, 0.5, 0.3769], ["Ir", "1c", 0.5, 0.5, 0], ["Cu", "1d", 0.5, 0.5, 0.5], ["Cu", "2h", 0.5, 0.5, 0.2545]], "relaxed_in": "r²SCAN", "starting_structure": "a calculated one from the Alexandria database"}, "values": {"filled_shells": {"Ni 3d": {"electrons_per_atom": 8.8, "centre_eV": -2.07, "lower_mark_eV": -4.2, "upper_mark_eV": -0.6}, "Ir 5d": {"electrons_per_atom": 8.1, "centre_eV": -3.65, "lower_mark_eV": -5.8, "upper_mark_eV": -0.6}, "Cu 3d": {"electrons_per_atom": 9.7, "centre_eV": -3.02, "lower_mark_eV": -4.4, "upper_mark_eV": -1.2}}, "states_at_the_fermi_level_per_eV_per_atom": 0.79, "mean_states_per_eV_per_atom_in_ranges_from_the_fermi_level": {"−1.5 to 0 eV": 1.95, "−0.3 to 0 eV": 1.12, "0 to 0.3 eV": 0.77, "0 to 1.5 eV": 0.58}, "shares_at_the_fermi_level_percent": {"Ni 3d": 79, "Ir 5d": 6, "Cu 3d": 5, "the rest": 10}, "states_at_the_fermi_level_per_eV_per_atom_of_its_element": {"Ni 3d": 0.83, "Ir 5d": 0.76, "Cu 3d": 0.21}}, "ground_state": {"method": "r²SCAN", "program": "our DFT code", "energy_above_hull_meV_per_atom": 42, "magnetic_order": "ferromagnetic"}, "notes_on_the_results": {"notes": ["Within 1.5 eV of the Fermi level the density of states, per eV and atom and averaged over about 0.1 eV, is highest (2.61) at −0.95 eV. Within 1.5 eV of the Fermi level it is lowest (0.27) at +1.00 eV."]}, "run_times": {"this_property": ["Our DFT code, r²SCAN single point with density of states (16 atoms, 300 k-points, 1,805-point k-mesh for the density of states, spin-polarised): 44 s on 16 vCPUs (AMD EPYC)."]}}